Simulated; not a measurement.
{"step": "Rh(acac)(cod)* → Rh(CH3C(O)CHC(CH2)O)(cod)* + H*", "covered_by": "CH3*, 10 in the cell, or 5.6 a nm²", "abbreviations": {"acac": "acetylacetonate, C5H7O2", "cod": "1,5-cyclooctadiene, C8H12"}, "face": "Rh(211)", "about": "Part of a network of reactions for the thermal atomic layer deposition of Rh on itself. The slab was cut from the crystal at rev-vdW-DF2's lattice (a = 3.811 Å), and is 8.4 Å thick, with its lowest 50% of atoms held. It has (111) terraces three atoms wide, between (100) steps. In rev-vdW-DF2's tests of this slab with Cl, CO and an adatom, a finer k-mesh than the energies' moved an energy of adsorption by up to 0.02 eV (1.3%), a wider cell (where the site was the same) by 0.006 eV (0.4%), and more held layers by 0.03 eV (1.7%), where the percentages are of those energies' mean size. The clean slab has no moment in rev-vdW-DF2, but r²SCAN+rVV10 has a magnetic state that is 2 meV an atom lower, which isn't used.", "method": "Plane-wave PAW DFT in our DFT code. rev-vdW-DF2 made the structures and vibrations, from starts that learned potentials proposed, and r²SCAN+rVV10, optB88-vdW and RPBE are single points on those structures. optB88-vdW is close kin to rev-vdW-DF2, so their agreement shows little. RPBE has no dispersion, so it binds large fragments too weakly, to the slab and to each other. A star marks what is adsorbed. Energies are electronic, with no zero-point energy unless they say so. PET-MAD ran with D3 dispersion. The slab is Rh120, with its lowest 60 atoms held, in a cell of 1.78 nm² by 27.5 Å, with a dipole correction. Its k-mesh is 2×2 shifted for structures and 2×2 shifted for energies, which are extrapolated from a Gaussian smearing of 0.2 eV. Each energy had a search for lower electronic states. rev-vdW-DF2's also tested for a magnet, and the other methods have spin only where it found one. In a bond or a structure the slab's atoms are marked (s) and the layer's (l), and z is from the slab's highest atom under the layer alone. Atoms count as bonded within 1.22 times the sum of their covalent radii plus 0.1 Å, and hollows of different stacking aren't told apart. Wavenumbers are with the slab held still, so by the reduced mass the stretch of a bond to one of its atoms is too low, by up to about half where that atom is much the lighter. The layer is held still too, so the stretch of a heavy atom's bond to one of its light atoms can be several times too low. The layer's copies are spectators, and whatever the equation names is added to them. Every structure has that same count, which stay whole on the slab but are arranged anew, and its energy is taken against the layer alone, as its own search arranged it, which needn't be the lowest way. What is added can squeeze the spectators into the rest of a small cell, which can cost more than on a wide face at this coverage. Only a metal atom that is added, bare or in a complex, may bond to spectators, and not if one of its ligands is their like. Any other bond to one counts as another species, and so as another step. Whether such a layer would form, or last at a process's temperature, isn't tested here. Each reactant and product is at its lowest found, in a cell of its own with the whole layer. But Rh(acac)(cod)* was sought by landing the free molecule, so a lower form may lie behind a barrier. A path may pass through such a form, and the values still count from the given one.", "the_layer_alone_in_rev-vdW-DF2": {"copies_by_their_bonds": {"C to 1 Rh": 6, "C to 2 Rh; H to 1 Rh": 4}}, "search": "The learned potential PET-MAD began 18 scans and 40 guesses with the bonds half made, tried tops in 112 further arrangements of the spectators, and refined the lowest. A further search put DFT's top on the clean face among the spectators. DFT tried only the lowest few paths, and a lower one may exist. Moves between sites, of the spectators too, are taken to be faster than the step.", "known_errors": ["Against 15 barriers of small molecules on Ru, Rh, Ir and NiAl, derived from measurements (three are those of functionals that match molecular beams, one of them RPBE), the mean absolute error was 0.41 eV (46% of the mean size) in rev-vdW-DF2, 0.50 (55%) in r²SCAN+rVV10, 0.35 (39%) in optB88-vdW and 0.16 (18%) in RPBE. On average rev-vdW-DF2 put the 7 from the gas 0.56 eV (77%) too low, the 5 splittings on the surface 0.29 eV (31%) too low and the 3 recombinations 0.28 eV (22%) too high. In rev-vdW-DF2, 29 differences between them of over 0.2 eV (0.87 on average) were 58% off, and 86% had the right sign. So rev-vdW-DF2 missed our pass mark (0.2 eV and 25%, with differences under 50% off and 85% right in sign). RPBE met it. Trends between faces are barely tested. No measured case had a halogen, a precursor or a large ligand, or was on Mo or a silicide.", "In all 26 whole reactions that were checked against tabulated enthalpies (of metal halides, carbonyls and RuO₄), all four methods put the way from the gaseous precursor to the film too far uphill, by a mean 1.6 to 1.9 eV a molecule (47% to 57% of the mean size). Their spread doesn't show this error, and how it's shared among the steps is unknown.", "That check is of clean faces. Among spectators only two values were checked, water's binding among O on Ru and CO's barrier to burning among O on Rh (with 0.44 of a layer, against the measured 0.5), and the mean absolute error was 0.18 eV (20% of the mean size) in rev-vdW-DF2, 0.33 (37%) in r²SCAN+rVV10, 0.18 (21%) in optB88-vdW and 0.27 (30%) in RPBE. These are too few for a pass.", "A lower arrangement may exist. A fragment that is no step's reactant has seldom had such a start.", "Of 161 random states and tops on covered faces, a search twice as long from another seed found one lower by over 0.1 eV for 29 (18%), by 1.12 eV at most, and only a higher one for 25. It found one for 1 of the 2 that had none.", "In 14 random cases with no spin in the narrower cells, VASP's r²SCAN+rVV10 gave the saddles' heights over their two ends within 0.008 eV of this program's on average (1.0% of their mean size), and 0.04 eV at worst."], "outcome": "The top is a saddle that was converged on DFT's forces, with a negative curvature along its mode. DFT relaxations from its two sides gave the structures before and after it. Those could stop at 0.05 eV/Å, so either may be a shelf and no true minimum.", "top_above_the_reactants_eV": {"covered": {"rev-vdW-DF2": 0.96, "r²SCAN+rVV10": 1.04, "optB88-vdW": 0.96, "RPBE": 0.51, "range": "0.53 eV, 61% of their mean size (0.08 eV without RPBE)"}, "clean": {"rev-vdW-DF2": 0.39, "r²SCAN+rVV10": 0.38, "optB88-vdW": 0.5, "RPBE": 0.58}}, "top_above_the_free_molecule_eV": {"covered": {"rev-vdW-DF2": -0.01, "r²SCAN+rVV10": -0.58, "optB88-vdW": -0.15, "RPBE": 4.21, "range": "4.79 eV, 387% of their mean size (0.57 eV without RPBE)", "signs": "differ, but only by RPBE's"}, "clean": {"rev-vdW-DF2": -3.12, "r²SCAN+rVV10": -3.87, "optB88-vdW": -2.96, "RPBE": 0.42}}, "rise_of_the_top_from_the_clean_face_eV": {"rev-vdW-DF2": 3.11, "r²SCAN+rVV10": 3.29, "optB88-vdW": 2.8, "RPBE": 3.79, "range": "0.99 eV, 30% of their mean size (0.49 eV without RPBE)", "signs": "agree"}, "entrance": "PET-MAD pressed the molecule through the layer onto the slab and lifted it off in several ways, and DFT relaxed only the highest point of the lowest one or two, with the height of its centre held and springs that keep its bonds from stretching far, which can raise it. A point whose layer then moved by over 0.8 Å is passed over, so the easiest way in may be lower. It lay 4.9 Å from the slab, and at -0.37 eV against the free molecule in rev-vdW-DF2. So no clear barrier over the gas was seen, but the potential may hide one further in. The layer moved by up to 0.6 Å in that relaxation, so a point further in may lie higher.", "rates": {"about": "By transition-state theory, at kT/h over the highest in free energy of the top and the two sides, with no tunnelling, diffusion or count of equivalent paths. Where two fragments meet, a constant is per site, and is to be multiplied by both coverages. The adsorbate's atoms vibrate harmonically on a rigid slab, with imaginary modes and those under 50 cm⁻¹ raised to that, which understates the entropy of what is loosely bound. They leave out the layer's own vibrations and the entropy of its arrangements. The products apart have no energy here, so no rise to them is counted.", "°C": [200, 300, 400], "forward": {"rev-vdW-DF2_zero_point_change_to_the_top_eV": -0.14, "rev-vdW-DF2_prefactor_over_the_top_at_300_°C_per_s": "2.1e+12", "log10_rate_constant_per_s": {"rev-vdW-DF2": [3.6, 5.1, 6.2], "r²SCAN+rVV10": [2.8, 4.4, 5.6], "optB88-vdW": [3.7, 5.2, 6.3], "RPBE": [8.4, 9.1, 9.6], "range": [5.6, 4.7, 4.0], "range_without_RPBE": [0.9, 0.8, 0.7]}}, "from_the_gas": {"about": "Of an ideal gas that is trapped at every collision, and then either leaves or takes this step, on 15 sites a nm². It assumes a free way to where the path begins, which may be a ready hole in the layer, so the real chance may be orders of magnitude lower.", "collisions_per_site_and_s_at_10_Pa": [4600.0, 4200.0, 3800.0], "log10_chance_per_collision_if_the_way_in_is_free": {"rev-vdW-DF2": [-5.7, -6.0, -6.1], "r²SCAN+rVV10": [-0.2, -1.0, -1.9], "optB88-vdW": [-4.2, -4.7, -5.1], "RPBE": [-50.7, -43.1, -37.8], "range": [50.5, 42.1, 35.9], "range_without_RPBE": [5.5, 5.0, 4.2]}}}, "in_rev-vdW-DF2": {"apart": {"Rh(acac)(cod)*": "Rh to 5 Rh; C to 1 Rh (×2); O to 1 Rh (×2); C to 2 Rh; H to 1 Rh"}, "along_the_path": {"before": {"eV_against_the_top_on_the_structures_mesh": -0.64, "parting_C11–H14_Å": 1.1, "bonded": "Rh to 2 Rh; C to 1 Rh (×3); O to 1 Rh; H to 1 Rh"}, "top": {"eV_against_the_top_on_the_structures_mesh": 0.0, "parting_C11–H14_Å": 1.45, "bonded": "Rh to 2 Rh; C to 1 Rh (×5); O to 1 Rh; H to 2 Rh; H to 1 Rh"}, "after": {"eV_against_the_top_on_the_structures_mesh": -0.42, "parting_C11–H14_Å": 2.28, "bonded": "Rh to 2 Rh; O to 1 Rh; C to 1 Rh (×4); H to 3 Rh; H to 1 Rh"}}, "at_the_top": {"bonds_to_the_slab_Å": {"Rh1–Rh(s)": [2.87, 2.91], "C6–Rh(s)": [2.5], "O7–Rh(s)": [2.08], "C8–Rh(s)": [2.16], "C10–Rh(s)": [2.31], "C11–Rh(s)": [2.29], "H14–Rh(s)": [1.77, 1.86], "C26–Rh(s)": [2.46], "H27–Rh(s)": [1.99]}, "own_bonds_Å": {"C2–C6": 1.5, "Rh1–O7": 2.21, "C6–O7": 1.33, "C6–C8": 1.42, "C8–C10": 1.49, "C10–C11": 1.45, "Rh1–O15": 2.01, "C10–O15": 1.31, "Rh1–C16": 2.13, "Rh1–C18": 2.11, "C16–C18": 1.42, "C18–C20": 1.5, "C20–C23": 1.54, "Rh1–C26": 2.16, "C23–C26": 1.52, "Rh1–C28": 2.09, "C26–C28": 1.42, "C28–C30": 1.51, "C16–C33": 1.52, "C30–C33": 1.54}, "bader_charge_e": -0.16, "bader_charges_e": {"Rh1": 0.65, "C2": 0.03, "C6": 0.59, "O7": -1.05, "C8": -0.1, "C10": 0.66, "C11": -0.1, "O15": -1.07, "C16": -0.08, "C18": -0.07, "C20": 0.04, "C23": 0.04, "C26": -0.16, "C28": -0.06, "C30": 0.06, "C33": 0.05}, "work_function_eV": {"the_layer_alone": 4.57, "with_it": 4.05}, "wavenumbers_cm-1": "588i 51 60 68 84 93 108 121 147 170 178 205 210 226 247 254 268 283 295 314 334 359 372 377 392 439 445 462 483 494 506 555 558 596 654 665 682 777 779 791 818 824 854 859 874 893 897 901 953 961 973 985 987 988 995 1028 1029 1062 1069 1120 1133 1135 1163 1183 1204 1215 1238 1269 1283 1286 1300 1308 1314 1317 1345 1353 1363 1389 1391 1402 1410 1412 1416 1430 1442 1446 1456 2549 2782 2835 2893 2909 2921 2942 2951 2958 2986 2989 3012 3024 3030 3036 3042 3065 3097", "to_the_nearest_spectators_Å": ["H4–H(l) 1.98", "H13–H(l) 2.01", "H29–H(l) 2.12"], "structure_Å": "Rh1 0.00 0.00 2.41; C2 1.57 3.75 3.24; H3 1.50 3.22 4.20; H4 1.26 4.79 3.40; H5 2.62 3.72 2.93; C6 0.69 3.02 2.27; O7 1.15 1.82 1.94; C8 -0.65 3.40 2.00; H9 -1.00 4.33 2.47; C10 -1.70 2.38 1.79; C11 -3.02 2.82 1.42; H12 -3.21 3.90 1.46; H13 -3.83 2.22 1.84; H14 -3.55 2.50 0.11; O15 -1.63 1.17 2.31; C16 -0.89 -0.76 4.19; H17 -1.59 0.02 4.51; C18 -1.26 -1.55 3.07; H19 -2.25 -1.36 2.64; C20 -0.70 -2.91 2.78; H21 -1.01 -3.18 1.76; H22 -1.13 -3.68 3.45; C23 0.84 -2.94 2.83; H24 1.22 -3.27 3.82; H25 1.20 -3.71 2.12; C26 1.45 -1.60 2.45; H27 2.24 -1.67 1.63; C28 1.75 -0.58 3.39; H29 2.54 0.13 3.11; C30 1.53 -0.68 4.89; H31 1.66 0.33 5.31; H32 2.32 -1.31 5.35; C33 0.12 -1.20 5.23; H34 -0.18 -0.82 6.22; H35 0.12 -2.30 5.31; Rh(s) 1.12 -1.26 0.03; Rh(s) 0.64 1.37 -0.03; Rh(s) 0.07 4.01 0.06; Rh(s) -1.90 2.28 -0.50; Rh(s) -4.29 3.16 -1.46; H(l) 0.77 6.33 2.26; H(l) -4.97 0.65 2.36; H(l) 3.32 0.49 1.17"}}, "notes": ["The two faces' tops are bound in unlike ways, so their difference includes a change of path.", "In RPBE the reactant lies above the free molecule at this structure, so barriers and rates from that state mean little there."], "run_times": ["a search for a fragment's layers with the learned potential PET-MAD (240 atoms): 11,881 s on 16 vCPUs (Intel Xeon).", "anneals by molecular dynamics, and relaxations with a learned potential, and not DFT (160 atoms): 40 s on one shared H100.", "relaxations with a learned potential, and not DFT (160 atoms): 2 s on one shared H100.", "rev-vdW-DF2 relaxation of a slab in our DFT code, 4 runs (160 atoms): 486 to 2,025 s each on 16 vCPUs (AMD EPYC, Intel Xeon).", "rev-vdW-DF2 single point on a slab in our DFT code, with a search for lower electronic states, 4 runs (160 to 195 atoms): 374 to 1,413 s each on 16 vCPUs (AMD EPYC, Intel Xeon).", "a search for a fragment's poses with the learned potential PET-MAD (155 atoms): 2,779 s on 16 vCPUs (AMD EPYC).", "a search for a step's saddles with the learned potential PET-MAD, 3 runs (155 to 195 atoms): 1,206 to 3,875 s each on 16 vCPUs (Intel Xeon).", "a search for a fragment's poses among spectators with the learned potential PET-MAD (195 atoms): 2,829 s on 16 vCPUs (AMD EPYC).", "rev-vdW-DF2 search for a saddle and its ends in our DFT code, with the learned potential PET-MAD choosing the steps (195 atoms): 5,655 s on 16 vCPUs (Intel Xeon).", "r²SCAN+rVV10 single point on a slab in our DFT code, with a search for lower electronic states, 2 runs (160 to 195 atoms): 283 to 469 s each on 16 vCPUs (AMD EPYC, Intel Xeon).", "optB88-vdW single point on a slab in our DFT code, with a search for lower electronic states, 2 runs (160 to 195 atoms): 97 to 245 s each on 16 vCPUs (AMD EPYC, Intel Xeon).", "RPBE single point on a slab in our DFT code, with a search for lower electronic states, 2 runs (160 to 195 atoms): 130 to 133 s each on 16 vCPUs (AMD EPYC, Intel Xeon).", "rev-vdW-DF2 force constants of an adsorbate by finite differences in our DFT code, 6 runs (195 atoms): 1,930 to 5,222 s each on 16 vCPUs (AMD EPYC, Intel Xeon)."]}